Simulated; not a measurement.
{"formula": "Pb6B10O21", "space_group": "P-1", "property": "point defect", "of": {"defect": "Si on B's site", "site": ["B", "2i", 0.4444, 0.5672, 0.796]}, "method": {"name": "HSE06 supercell at one k-point, with the atoms held where r²SCAN left them after a search in PBEsol, and corrected for its size", "program": "VASP 6.6.1, with our DFT code for the band gap and the permittivities, and pydefect 0.10.1 for the correction"}, "notes": ["Only the nearest neighbours are listed, so longer bonds may be left out.", "The remaining notes are on the crystal's structure and ground state.", "The gap in r²SCAN is typically 20 to 30% too narrow, by our tests.", "With spin–orbit coupling a gap in r²SCAN is usually too narrow, so it needn't be nearer the real one than the gap without."], "caution": "Some of these results are doubtful; see the notes after them.", "values": {"host_band_gap_eV": 4.36, "stable_charges": [1, 0, -1], "transition_levels": [{"charges": "+1/0", "above_valence_band_eV": 3.73, "below_conduction_band_eV": 0.63}, {"charges": "0/-1", "above_valence_band_eV": 3.78, "below_conduction_band_eV": 0.58}]}, "structure": {"cell": {"a": 6.848, "b": 7.007, "c": 11.185, "alpha": 82.92, "beta": 78.3, "gamma": 61.16}, "sites": [["Pb", "2i", 0.0344, 0.7608, 0.5898], ["Pb", "2i", 0.241, 0.2638, 0.064], ["Pb", "2i", 0.3438, 0.1433, 0.6986], ["B", "2i", 0.1674, 0.5344, 0.2979], ["B", "2i", 0.2179, 0.869, 0.9451], ["B", "2i", 0.2768, 0.8255, 0.2415], ["B", "2i", 0.4444, 0.5672, 0.796], ["B", "2i", 0.4727, 0.3291, 0.4272], ["O", "1a", 0, 0, 0], ["O", "2i", 0.0312, 0.4816, 0.7112], ["O", "2i", 0.1135, 0.7674, 0.2938], ["O", "2i", 0.2328, 0.0375, 0.2379], ["O", "2i", 0.2455, 0.4286, 0.4179], ["O", "2i", 0.2604, 0.6828, 0.8919], ["O", "2i", 0.3519, 0.4227, 0.2002], ["O", "2i", 0.3717, 0.6641, 0.6739], ["O", "2i", 0.3737, 0.9359, 0.9455], ["O", "2i", 0.4475, 0.7778, 0.471], ["O", "2i", 0.4989, 0.6697, 0.2001]], "relaxed_in": "r²SCAN", "starting_structure": "a measured one from the Crystallography Open Database"}, "ground_state": {"method": "r²SCAN", "program": "our DFT code", "energy_above_hull_meV_per_atom": 1, "magnetic_order": "none"}, "notes_on_the_results": {"notes": ["Charges from +1 to −1 were calculated, in a supercell of 111 atoms whose images lie 11.9 Å apart. There, at one mean-value k-point, away from Γ, VASP relaxed 13 defect structures with PBEsol, and then, with r²SCAN, the best at each charge that the defect held. A relaxation stops, often at its first step in the second functional, once it is predicted to gain under 4 meV more in the first or 8 meV in the second, and that gain is counted. One that runs out of steps may have up to 50 meV left. The size correction (after Kumagai and Oba) uses a static permittivity taken as 10.6 to 19.3 by axis. In our DFT code's perturbation theory with r²SCAN a polar vibration is too near zero in frequency to fix the permittivity, and that vibration is taken as real and very soft. Of three sites it is on the one that is lowest at a charge of +1, by 0.13 and 1.45 eV in PBEsol. Its other charges were started only there, and on another site its levels may differ. Of the five sites that B has, only three were calculated.", "VASP then ran HSE06 on four of the defect's structures and on the perfect cell, with the atoms held. Those are the states that were stable in r²SCAN or might become so, and the hybrid hasn't tested any other charge. The valence-band top is the perfect cell's highest level, moved by r²SCAN's step from its k-point to the true top, and the gap of 4.4 eV is HSE06's by our DFT code. These values leave out spin–orbit coupling, which narrows the ground state's gap by 0.22 eV.", "As the Fermi level rises through the gap, the defect's charge goes from +1 to 0, then −1. (+1/0) lies 3.73 eV above the valence-band top and 0.63 eV below the conduction-band bottom. (0/−1) lies 3.78 eV above the valence-band top and 0.58 eV below the conduction-band bottom.", "Counting from the valence-band top, the study from r²SCAN's energies, in the same gap, has (+1/0) at 3.31 eV; (0/−1) unsettled at 4.08 eV. That study's energy at a charge of 0 isn't plain r²SCAN's, whose self-interaction tends to spread a carrier. The trapped electron's energy is taken from its orbital, as calculated in the same structure without that carrier.", "At a charge of +1, it has 4 O at 1.61 to 1.64 Å, where B had 4 O at 1.44 to 1.51 Å. At a charge of 0, with one unpaired electron and 51% of the atoms' spin on one Pb, it has 4 O at 1.61 to 1.65 Å, where B had 4 O at 1.44 to 1.51 Å. At a charge of −1, it has 4 O at 1.61 to 1.64 Å, where B had 4 O at 1.44 to 1.51 Å.", "With self-interaction taken out, the study in r²SCAN traps an electron 1.05 eV from the conduction-band bottom, at a charge of 0. Methods can differ by half an eV or more on such a carrier, even on one structure.", "The charge 0 is stable by only 0.02 eV, which is within this method's error, so it may not be stable at all. In the study in r²SCAN, the last electron at a charge of −1 is bound hardly more deeply, if at all, than one that traps itself in the perfect crystal, which gains 0.71 eV with its self-interaction avoided. So it may belong or pass to the host, and that charge may not be stable. In such a compound of Pb, HSE06's gap may be too wide as well as too narrow, and the levels' depths err with it."], "on_the_method": {"known_error": "Twenty donors' levels were 0.13 eV from measured ones on average, but the eight deeper than 0.1 eV were 0.3 off and the worst 1.2."}}, "run_times": {"this_property": ["Our DFT code, r²SCAN single point (37 atoms, 24 k-points): 6 s on 16 vCPUs (AMD EPYC).", "Our DFT code, HSE06 single point with band energies (37 atoms, 18 k-points, bands at 3 k-points): 3.5 min on 16 vCPUs (AMD EPYC).", "Our DFT code, r²SCAN single point with band energies (37 atoms, 48 k-points, bands at 4 k-points): 16 s on 16 vCPUs (AMD EPYC).", "Our DFT code, r²SCAN DFPT Γ-point phonons, permittivity and Born charges with their ground state (37 atoms, 24 k-points, further k-points of its own for the field's response): 2.1 min on 16 vCPUs (Intel Xeon).", "pydefect, finite-size charge corrections, 22 runs: 2 to 6 s each on 4 vCPUs (AMD EPYC), summing to 62 s.", "Its runs, timed or not, include those on the perfect crystal, and the semilocal search for the defect's structures."]}}